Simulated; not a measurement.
{"formula": "Zr3Ni2Ru", "space_group": "P4/mmm", "property": "relaxed structure and formation energy", "method": {"name": "r²SCAN", "program": "dft", "known_error": "On alloys and other crystals with few anions or none in our tests, it missed measured formation enthalpies by 0.05 eV per atom and volumes by 1.5% on average. Its competing phases and elements may have used any of our builds. Put on one zero, their energies agreed within 0.13 meV per atom in nine of ten, but about one magnetic run in fifty ended in another state."}, "notes": ["A learned potential took the relaxation's first steps, and DFT finished it. No distortion of lower symmetry was looked for, except any that an order of spins or orbitals brings, so the crystal may be unstable against one.", "The hull is built from a list of measured and predicted phases of these elements, in the same method. Most of those were relaxed by a learned potential and then loosely by DFT, which in a few left the potential's cell as it was.", "In our tests the cohesive energies of 22 transition metals missed by 0.4 eV per atom on average, and a compound carries its elements' errors in proportion.", "The states at the Fermi level are averaged over about 0.1 eV.", "A label such as Zr1 counts that element's sites, in the structure's order.", "The formation energy is relative to ω-Zr (lower in r²SCAN than its usual form), ferromagnetic fcc Ni and hcp Ru.", "Our list of phases has no other structure of this formula, so none was compared."], "values": {"formation_energy_eV_per_atom": -0.441, "energy_above_hull_meV_per_atom": 102, "cohesive_energy_eV_per_atom": 5.89, "band_gap_eV": 0.0, "states_at_fermi_level_per_eV_per_atom": 0.77, "unenhanced_sommerfeld_coefficient_mJ_per_K2_per_mol_of_atoms": 1.82, "density_g_per_cm3": 8.17, "volume_Å3_per_atom": 16.68, "magnetic_order": "none", "list_of_orders": [{"order": "parallel spins", "energy_meV_per_magnetic_atom": -2.1}, {"order": "no moments", "energy_meV_per_magnetic_atom": 0}], "dimensions_of_bonding": 3, "is_polar": false, "nearest_neighbours_Å": {"Zr–Ni": 2.72, "Zr–Ru": 2.81}, "neighbours": {"Zr1": "8 Ni at 2.83 Å and 6 Zr (4 at 3.20 and 2 at 3.23 Å)", "Zr2": "4 Ni at 2.72 Å, 4 Ru at 2.81 Å and 6 Zr (4 at 3.20, 1 at 3.23 and 1 at 3.32 Å)", "Ni": "8 Zr (4 at 2.72 and 4 at 2.83 Å), 1 Ru at 3.18 Å and 4 Ni at 3.20 Å", "Ru": "8 Zr at 2.81 Å, 2 Ni at 3.18 Å and 4 Ru at 3.20 Å"}, "lowest_mixture_of_other_formulas": [{"formula": "ZrNi", "space_group": "Cmcm", "share_of_atoms": 0.667, "formation_energy_eV_per_atom": -0.456, "structure_is_from": "the Materials Project"}, {"formula": "ZrRu", "space_group": "Pm-3m", "share_of_atoms": 0.333, "formation_energy_eV_per_atom": -0.72, "structure_is_from": "the Materials Project"}], "energy_above_that_mixture_meV_per_atom": 102}, "structure": {"cell": {"a": 3.2, "c": 9.772}, "sites": [["Zr", "1a", 0, 0, 0], ["Zr", "2g", 0, 0, 0.3301], ["Ni", "2h", 0.5, 0.5, 0.1748], ["Ru", "1d", 0.5, 0.5, 0.5]], "relaxed_in": "r²SCAN", "before_relaxation": {"source": "a calculated one from the Alexandria database", "space_group": "P4/mmm", "cell": {"a": 3.236, "c": 9.74}, "sites": [["Zr", "1a", 0, 0, 0], ["Zr", "2g", 0, 0, 0.3293], ["Ni", "2h", 0.5, 0.5, 0.1681], ["Ru", "1d", 0.5, 0.5, 0.5]]}}, "notes_on_the_results": {"notes": ["This is the lowest state found from ten collinear starts. The list's distances and energies, per magnetic atom, are from rougher runs with fewer k-points, on the structure relaxed from parallel spins. With the two compared states relaxed and with the full k-points, the lowest of them loses its moments. The atoms that count as magnetic here are 1/3 of the Zr."]}, "run_times": {"relaxation_and_ground_state": ["The learned potential PET-OMat, first guess at the structure, which DFT may not use (6 atoms): 12 s on 4 vCPUs (AMD EPYC).", "r²SCAN single point, 24 runs: from 8 s (6 atoms, 324 k-points, light settings) to 72 s (6 atoms, 864 k-points, spin-polarised) on 4 vCPUs (Intel Xeon), summing to 10 min.", "r²SCAN relaxation (6 atoms, 384 k-points, 6 steps): 17 s on 4 vCPUs (Intel Xeon).", "r²SCAN single point with band energies (6 atoms, 432 k-points, bands at 211 k-points): 24 s on 4 vCPUs (Intel Xeon).", "Together these used 44 vCPU-minutes."]}}